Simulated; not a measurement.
{"formula": "Bi4V2O11", "space_group": "P-1", "property": "point defect", "of": {"defect": "Cl on O's site", "site": ["O", "2i", 0.0168, 0.7629, 0.4939]}, "method": {"name": "r²SCAN supercell at one k-point, searched from several starting structures in PBEsol, relaxed in VASP, given its energies by single points in our DFT code, corrected for its size, and set against HSE06's band edges", "program": "VASP 6.6.1 for the supercells' structures, with our DFT code for their energies, our DFT code for the band edges and the permittivity, and pydefect 0.10.1 for the correction", "known_error": "Twenty donors' levels were 0.15 eV from measured ones on average, but the seven deeper than 0.1 eV were 0.4 off and the worst 1.4; formation energies were 0.5 eV off for Schottky and Frenkel pairs, nearly all in halides, and a like calculation of neutral oxygen vacancies was 0.8 eV off. All those tests but the oxygen vacancies' had VASP's energies for the supercells, and not our DFT code's. The cells weren't relaxed again in our DFT code, which would usually change the energies only slightly. A capture's relaxation and emission peak are more sensitive to that."}, "notes": ["Only the nearest neighbours are listed, so longer bonds may be left out. In such a compound of Bi and V, HSE06's gap may be too wide as well as too narrow, and the levels' depths err with it. The edges' error also passes into the formation energies of charged states, and of those with a shallow or localised carrier."], "caution": "Some of these results are doubtful; see the notes after them.", "values": {"host_band_gap_eV": 3.3, "stable_charges": [1, 0], "further_charges_may_be_stable": true, "transition_levels": [{"charges": "+1/0", "above_valence_band_eV": 2.81, "below_conduction_band_eV": 0.49, "kind": "electron localised at the defect"}], "formation_energy_with_fermi_level_at_valence_band_top_eV": {"+1": -0.56, "0": 2.25}, "formation_energy_with_fermi_level_in_mid_gap_eV": 1.09, "growth_for_these_energies": {"favours_the_defect": "most", "chemical_potentials_from_elements_at_0_K_eV": {"Cl": -1.95, "O": -1.7}, "in_equilibrium_with": ["solid BiVO₄ from the Materials Project", "solid Bi₂₄V₂O₄₁ from the Materials Project", "solid Bi₆V₃O₁₆ from the Materials Project", "solid Bi₄VO₈Cl (structure by analogy)"]}, "unpaired_electrons": {"+1": 0, "0": 1}, "capture_of_a_carrier": {"charge_before": 0, "captures": "hole", "zero_phonon_line_eV": 2.81, "relaxation_energy_eV": 0.72, "mean_phonon_energy_meV": 77, "huang_rhys_factor": null, "classical_barrier_to_nonradiative_capture_eV": 1.53, "emission_peak_if_radiative_eV": 2.09, "emission_width_at_300_K_eV": 0.58}}, "structure": {"cell": {"a": 5.675, "b": 5.665, "c": 8.167, "alpha": 72.41, "beta": 86.84, "gamma": 85.68}, "sites": [["Bi", "2i", 0.2508, 0.4685, 0.6642], ["Bi", "2i", 0.2617, 0.085, 0.346], ["V", "2i", 0.2283, 0.7528, 0.0264], ["O", "1a", 0, 0, 0], ["O", "2i", 0.0168, 0.7629, 0.4939], ["O", "2i", 0.1142, 0.4876, 0.1516], ["O", "2i", 0.3386, 0.7291, 0.8324], ["O", "2i", 0.4376, 0.8053, 0.1438], ["O", "2i", 0.4877, 0.2574, 0.4879]], "relaxed_in": "r²SCAN", "starting_structure": "a calculated one from the Alexandria database"}, "ground_state": {"method": "r²SCAN", "program": "our DFT code", "energy_above_hull_meV_per_atom": 11, "magnetic_order": "none"}, "notes_on_the_results": {"notes": ["Charges from +1 to −1 were calculated, in a supercell of 68 atoms whose images lie 10.1 Å apart. There, at one mean-value k-point, away from Γ, VASP relaxed twelve defect structures with PBEsol, and then, with r²SCAN, the best at each charge that the defect held. A relaxation stops, often at its first step in the second functional, once it is predicted to gain under 4 meV more in the first or 8 meV in the second, and that gain is counted. One that runs out of steps may have up to 50 meV left. The size correction (after Kumagai and Oba) uses a static permittivity of 26 to 53 by axis. Of three sites it is on the one that is lowest at a charge of +1, by 0.34 and 0.41 eV in PBEsol. Its other charges were started only there, and on another site its levels may differ. Of the six sites that O has, only three were calculated.", "Aligned by the mean electrostatic potential, HSE06's valence-band top lies 0.46 eV below r²SCAN's, and its conduction-band bottom 0.39 eV above r²SCAN's, whose gap is 2.45 eV with the supercell's settings. These values leave out spin–orbit coupling, which narrows the ground state's gap by 0.08 eV. Unless it is said below, a deep level stays put while those edges move, so its depth changes by that edge's shift.", "The formation energies and levels are from single points in our DFT code with r²SCAN, at the same k-point, on the structures that VASP relaxed: the perfect cell's and the defect's at a charge of +1, and also as the trapped electron distorts it. The elements' energies are our DFT code's too, as the chemical potentials are. The structures, the spins, the orbitals that decide which states count and the relaxation that follows a capture are VASP's. So are r²SCAN's own gap and band edges above, and the energy by which the perfect crystal traps a carrier, which therefore compares only roughly with the energies here.", "At the level (+1/0) the electron is localised on a single V (one with 4 O neighbours). Its energy is taken from the orbital that it fills, in the distorted cell with that orbital empty, since r²SCAN would spread it out, and moves with the conduction-band bottom from r²SCAN to HSE06. It isn't known whether the defect can turn negative, since no starting structure put a second electron into the first one's distortion.", "At a charge of +1, it has 4 Bi at 2.71 to 2.84 Å and 7 O at 2.92 to 3.29 Å, where O had 4 Bi at 2.22 to 2.69 Å and 5 O at 2.71 to 2.97 Å, and lies 0.5 Å off the site. At a charge of 0 the defect has the localised electron. 68% of its orbital is on one V, with 7% on another V nearby. The first V's 4 bonds to O, of 1.69 to 1.79 Å, lengthen by between 0.03 and 0.09 Å.", "A known phase that wasn't calculated might rule that growth out.", "At a charge of 0 the defect can capture a hole from the valence-band top, which frees 2.81 eV. The atoms then move, by 4.6 amu^½ Å in mass-weighted distance, and give 0.72 eV to phonons, so the emission peaks at 2.09 eV. Of that relaxation, 0.26 eV is the correction for the cell's size, mostly for the ions' polarisation beyond it. The motion and its forces are only those within the cell. By the forces that set off that motion, the phonons' mean energy is 77 meV, and so the Huang–Rhys factor is 9.3. That makes the band 0.55 eV wide at half its height in the cold, and 0.58 eV at 300 K. The two states' parabolas cross 1.5 eV up, which is the classical barrier to capture without light. Any error in HSE06's gap passes into these energies. Stiff modes rule the phonons' mean energy, and far softer ones the atoms' motion, so that Huang–Rhys factor can't be trusted. The hole is taken from its band's edge, though by this method it first traps itself in this crystal, by 0.36 eV, which would lower the zero-phonon line by as much. In our tests in GaN, this method's emission peaks were 0.15 to 0.9 eV too low.", "At a charge of −1 the extra electrons spread widely from each of the search's usual starting structures that settled in PBEsol, whose conduction band lies too low. So four distorted starting structures were relaxed again at a k-point where that band lies 0.24 eV higher. None gave a settled structure with those electrons localised in the gap. A DX centre isn't ruled out.", "By this method an electron also traps itself in the perfect crystal, by 0.38 eV, so no more than the rest of its depth binds it to the defect.", "Cl₂ and O₂ are taken as no richer than at 1000 K and 1 bar, and all else is at 0 K. With the Fermi level less than 0.56 eV above the valence-band top its energy is below zero, so it would form until it had pushed the Fermi level back.", "The remaining notes are on the crystal's structure and ground state.", "Such an estimate is often off by about 10 meV per atom. The estimate rests on a structure that a learned potential relaxed, and DFT didn't.", "Another structure of this formula, one from the Materials Project in space group P2_1/c, lies 5 meV per atom below the crystal.", "Without spin–orbit coupling, a wide gap in r²SCAN of an oxide of Bi is typically within about 10% of the measured edge of absorption."]}, "run_times": {"this_property": ["Our DFT code, r²SCAN single point (17 atoms, 48 k-points): 12 s on 4 vCPUs (AMD EPYC).", "Our DFT code, HSE06 single point with band energies (17 atoms, 48 k-points, bands at 2 k-points): 2.3 min on 16 vCPUs (AMD EPYC).", "Our DFT code, r²SCAN single point with band energies (17 atoms, 80 k-points, bands at 4 k-points): 10 s on 16 vCPUs (AMD EPYC).", "Our DFT code, r²SCAN DFPT Γ-point phonons, permittivity and Born charges with their ground state (17 atoms, 72 k-points, further k-points of its own for the field's response): 67 s on 16 vCPUs (AMD EPYC).", "Our DFT code, r²SCAN DFPT Γ-point phonons with their ground state (17 atoms, 280 k-points): 4.5 min on 16 vCPUs (AMD EPYC).", "pydefect, finite-size charge corrections, 20 runs: 2 to 4 s each on 4 vCPUs (AMD EPYC), summing to 56 s.", "Our DFT code, r²SCAN single point, 3 runs (68 atoms, 1 k-point): from 55 s to 94 s (charged cell) on 4 vCPUs (Intel Xeon), summing to 3.6 min.", "Our DFT code, r²SCAN single point with band energies (17 atoms, 80 k-points, bands at 14 k-points): 30 s on 4 vCPUs (Intel Xeon).", "Its runs, timed or not, include those on the perfect crystal, and any on an element, but not those behind its hull of competing phases."]}}